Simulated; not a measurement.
{"formula": "BaGdCuTe3", "space_group": "Cmcm", "property": "electronic permittivity and Born charges", "method": {"name": "HSE06 perturbation theory, with the ions held, on the structure from r²SCAN+rVV10, in its magnetic order", "program": "dft", "known_error": "In our tests of HSE06 on 15 magnetic insulators, beside four in which it gave no value or didn't finish, the electronic permittivity was typically 6% from the measured one, and no crystal's mean error was much over 10%, except in two compounds of Eu, whose values were 20 and 51% too high."}, "notes": ["The indices and the reflectance, at normal incidence, hold well below the gap and above the vibrations, and the polarisability is by Clausius and Mossotti's relation. A single permittivity is a mean over directions, and the single index and the reflectance follow from the mean electronic permittivity. The principal indices are listed lowest first, and the birefringence is their spread.", "Tensors have x along a and y in the plane of a and b, and a Born tensor is that of the atom at its site's listed position, with a row for each direction of the field. An element's sites are numbered in the structure's order.", "The structure's stability wasn't tested in HSE06.", "The values leave out spin–orbit coupling.", "The remaining notes are on the crystal's structure and ground state.", "Without spin–orbit coupling, a narrow gap in r²SCAN+rVV10 of a compound of Sb, Te, Hg or Tl can be too wide as well as too narrow.", "With spin–orbit coupling a gap in r²SCAN+rVV10 is usually too narrow, so it needn't be nearer the real one than the gap without.", "r²SCAN+rVV10 can choose the wrong magnetic order, or give one to a crystal that really has none."], "caution": "Some of these results are doubtful; see the notes after them.", "values": {"electronic_permittivity": 7.69, "refractive_index": 2.77, "principal_refractive_indices": [2.658, 2.827, 2.828], "birefringence": 0.17, "reflectance_below_the_gap": 0.221, "electronic_polarisability_Å3_per_formula_unit": 30.8, "electronic_permittivity_tensor": [[8.0, 0, 0], [0, 7.07, 0], [0, 0, 7.99]], "born_charges_e": [{"site": "Ba", "mean": 2.97, "tensor": [[2.65, 0, 0], [0, 3.56, 0], [0, 0, 2.68]]}, {"site": "Gd", "mean": 3.84, "tensor": [[4.47, 0, 0], [0, 2.43, 0.29], [0, 0.34, 4.6]]}, {"site": "Cu", "mean": 0.59, "tensor": [[0.69, 0, 0], [0, 0.46, 0], [0, 0, 0.6]]}, {"site": "Te1", "mean": -2.43, "tensor": [[-1.99, 0, 0], [0, -2.0, 0], [0, 0, -3.31]]}, {"site": "Te2", "mean": -2.48, "tensor": [[-2.91, 0, 0], [0, -2.23, 0.28], [0, 0.43, -2.29]]}]}, "structure": {"cell": {"a": 4.427, "b": 14.799, "c": 11.428}, "sites": [["Ba", "4c", 0, 0.2513, 0.25], ["Gd", "4a", 0, 0, 0], ["Cu", "4c", 0, 0.5331, 0.25], ["Te", "4c", 0, 0.9306, 0.25], ["Te", "8f", 0, 0.3618, 0.5633]], "relaxed_in": "r²SCAN+rVV10", "starting_structure": "a calculated one from the Materials Project"}, "ground_state": {"method": "r²SCAN+rVV10", "program": "dft", "energy_above_hull_meV_per_atom": 0, "magnetic_order": "antiferromagnetic", "kind_of_order_is_decided_in_this_method": false}, "notes_on_the_results": {"notes": ["Those differ slightly, which adds to the error of any difference between the runs, and can by itself fail a check.", "The field's first k-mesh was too coarse, so HSE06's response is from a finer one.", "Where the gap without exact exchange is narrow or closed, as it is here, HSE06's electronic permittivity can be far off.", "The remaining notes are on the crystal's structure and ground state.", "The magnetic order is undecided, since the lowest states are too close to rank with confidence.", "The gap depends on the order: in r²SCAN+rVV10 and on the same k-points, another state, with a net moment of 7.0 μB per formula unit, has a gap that is 0.20 eV narrower."]}, "run_times": {"this_property": ["HSE06 single point (12 atoms, 24 k-points, spin-polarised): 2.1 min on 16 vCPUs (Intel Xeon).", "HSE06 DFPT permittivity and Born charges with their ground state (12 atoms, 24 k-points, spin-polarised): 52 min on 32 vCPUs (Intel Xeon).", "PBEsol single point (12 atoms, 24 k-points, spin-polarised): 8 s on 4 vCPUs (AMD EPYC 9R45).", "PBEsol single point (12 atoms, 120 k-points, spin-polarised): 17 s on 16 vCPUs (Intel Xeon).", "PBEsol single point with band energies, 2 runs (12 atoms, 120 k-points, spin-polarised): 17 s (bands at 11 k-points) and 58 s (bands at 105 k-points) on 16 vCPUs (Intel Xeon).", "HSE06 DFPT permittivity and Born charges with their ground state (12 atoms, 96 k-points, further k-points of its own for the field's response, spin-polarised): 94 min on 32 vCPUs (Intel Xeon).", "Together these used 79 vCPU-hours."]}}